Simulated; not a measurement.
{"step": "cyclo[CH2CH2CH2CH2CH2CH2]* → cyclo[CH2CH2CH2CH2CH2CH]* + H*", "face": "hexagonal MoSi₂(10-11)", "about": "Part of a network of reactions for the thermal atomic layer deposition of MoSi2 on itself. The slab was cut from the crystal at rev-vdW-DF2's lattice (a = 4.612, c = 6.600 Å), and is 6.8 Å thick, with its lowest 45% of atoms held and Si outermost. In rev-vdW-DF2 it had the lowest surface energy, by only 0.7%, of 24 endings of 6 low-index faces that aren't polar, each in its smallest cell, at chemical potentials midway between those of the film's equilibria with its two neighbouring solids. In rev-vdW-DF2's tests of this slab with Cl, CO and an adatom, a finer k-mesh than the energies' moved an energy of adsorption by up to 0.02 eV (1.5%), a wider cell (where the site was the same) by 0.02 eV (1.3%), and more held layers by 0.03 eV (2.0%), where the percentages are of those energies' mean size. The solid MoSi2 of a cycle's reactions is the usual form, against which this one's static energy is +0.028 eV an atom in rev-vdW-DF2. The film is taken to be this form of the crystal, though it may grow in another, or be amorphous.", "method": "Plane-wave PAW DFT in our DFT code. rev-vdW-DF2 made the structures and vibrations, from starts that learned potentials proposed, and r²SCAN+rVV10, optB88-vdW and RPBE are single points on those structures. optB88-vdW is close kin to rev-vdW-DF2, so their agreement shows little, and RPBE has no dispersion, so it binds large fragments too weakly. A star marks what is adsorbed. Each fragment is alone in its cell on a clean face, where a film that grows is crowded and rough. Energies are electronic, with no zero-point energy unless they say so. The slab is Mo18Si42, with its lowest 27 atoms held, in a cell of 1.07 nm² by 25 Å, with a dipole correction. Its k-mesh is 2×2 shifted for structures and 3×3 for energies, which are extrapolated from a Gaussian smearing of 0.2 eV. Each energy had a search for lower electronic states. rev-vdW-DF2's also tested for a magnet, and the other methods have spin only where it found one. Wavenumbers are with the slab held still, so by the reduced mass the stretch of a bond to one of its atoms is too low, by up to about half where that atom is much the lighter. Reactants and products are each at their lowest found, and apart, from runs that aren't among those timed here. Free molecules and solids were relaxed in rev-vdW-DF2 too, in cells and meshes of their own, and each method has one cutoff for them and the slab. Atoms count as bonded within 1.22 times the sum of their covalent radii plus 0.1 Å, and hollows of different stacking aren't told apart.", "search": "The learned potential PET-MAD began 18 scans and 40 guesses with the bonds half made, and refined the lowest, which it also tried at 24 other places. Another learned potential climbed from 32 copies of the lowest tops. DFT tried 4 of the lowest paths, and a lower one may exist. Moves between sites and conformers are taken to be faster than the step. One calculator jumped between all these structures, which is the likely cause of any warning on its trajectory's energy.", "known_errors": ["Against 15 barriers of small molecules on Ru, Rh, Ir and NiAl, derived from measurements (three are those of functionals that match molecular beams, one of them RPBE), the mean absolute error was 0.41 eV (46% of the mean size) in rev-vdW-DF2, 0.50 (55%) in r²SCAN+rVV10, 0.35 (39%) in optB88-vdW and 0.16 (18%) in RPBE. On average rev-vdW-DF2 put the 7 from the gas 0.56 eV (77%) too low, the 5 splittings on the surface 0.29 eV (31%) too low and the 3 recombinations 0.28 eV (22%) too high. In rev-vdW-DF2, 29 differences between them of over 0.2 eV (0.87 on average) were 58% off, and 86% had the right sign. So rev-vdW-DF2 missed our pass mark (0.2 eV and 25%, with differences under 50% off and 85% right in sign). RPBE met it. Trends between faces are barely tested. No measured case had a halogen, a precursor or a large ligand, or was on Mo or a silicide.", "A random 162 steps were searched again on PET-MAD alone, about three times as hard and from another seed. In rev-vdW-DF2 its top was over 0.1 eV lower (about 14% of a typical barrier) in 24, and that much higher in 11. Only 10 of the lower ones were converged saddles that lead to the products, and those were at most 0.5 eV lower.", "As a test of the program alone, VASP made r²SCAN+rVV10 single points on the same structures for 1099 steps of smaller fragments without spin. Its barriers differed from our DFT code's by a mean 0.004 eV (0.6% of their mean size), and by at most 0.03."], "outcome": "The top is a saddle that was converged on DFT's forces, with a negative curvature along its mode. DFT relaxations from its two sides gave the structures before and after it. Those could stop at 0.05 eV/Å, so either may be a shelf and no true minimum.", "top_above_the_reactants_eV": {"rev-vdW-DF2": 1.52, "r²SCAN+rVV10": 1.54, "optB88-vdW": 1.65, "RPBE": 1.83, "range": "0.31 eV, 19% of their mean size (0.13 eV without RPBE)"}, "top_above_the_free_molecule_eV": {"rev-vdW-DF2": 1.05, "r²SCAN+rVV10": 1.06, "optB88-vdW": 1.06, "RPBE": 2.08, "range": "1.03 eV, 78% of their mean size (0.01 eV without RPBE)", "signs": "agree"}, "reaction_energy_eV": {"rev-vdW-DF2": -0.27, "r²SCAN+rVV10": -0.45, "optB88-vdW": -0.21, "RPBE": 0.09, "range": "0.54 eV, 212% of their mean size (0.24 eV without RPBE)", "signs": "differ, but only by RPBE's"}, "rates": {"about": "By transition-state theory, at kT/h over the highest in free energy of the top and the two sides, with no tunnelling, diffusion or count of equivalent paths. Where two fragments meet, a constant is per site, and is to be multiplied by both coverages. The adsorbate's atoms vibrate harmonically on a rigid slab, with imaginary modes and those under 50 cm⁻¹ raised to that, which understates the entropy of what is loosely bound.", "°C": [200, 300, 400], "forward": {"rev-vdW-DF2_zero_point_change_to_the_top_eV": -0.2, "rev-vdW-DF2_prefactor_over_the_top_at_300_°C_per_s": "5.5e+11", "log10_rate_constant_per_s": {"rev-vdW-DF2": [-2.5, 0.1, 1.9], "r²SCAN+rVV10": [-2.6, 0.0, 1.8], "optB88-vdW": [-3.8, -1.0, 0.9], "RPBE": [-5.8, -2.7, -0.5], "range": [3.3, 2.8, 2.4], "range_without_RPBE": [1.3, 1.1, 1.0]}}, "backward": {"rev-vdW-DF2_zero_point_change_to_the_top_eV": -0.09, "rev-vdW-DF2_prefactor_over_the_top_at_300_°C_per_s": "1.2e+13", "log10_rate_constant_per_s": {"rev-vdW-DF2": [-5.2, -2.0, 0.3], "r²SCAN+rVV10": [-7.2, -3.6, -1.0], "optB88-vdW": [-5.9, -2.5, -0.1], "RPBE": [-4.6, -1.5, 0.7], "range": [2.6, 2.1, 1.7], "range_without_RPBE": [2.0, 1.6, 1.3]}}, "from_the_gas": {"about": "Of an ideal gas that is trapped at every collision, and then either leaves or takes this step, on 15 sites a nm².", "collisions_per_site_and_s_at_10_Pa": [8800.0, 8000.0, 7400.0], "log10_chance_per_collision": {"rev-vdW-DF2": [-13.1, -11.3, -9.9], "r²SCAN+rVV10": [-13.2, -11.4, -10.1], "optB88-vdW": [-13.2, -11.4, -10.0], "RPBE": [-24.1, -20.3, -17.7], "range": [11.0, 9.0, 7.8], "range_without_RPBE": [0.1, 0.1, 0.2]}}}, "in_rev-vdW-DF2": {"apart": {"cyclo[CH2CH2CH2CH2CH2CH2]*": "no bond to the slab", "cyclo[CH2CH2CH2CH2CH2CH]*": "C to 1 Si", "H*": "H to 1 Mo and 1 Si"}, "along_the_path": {"before": {"eV_against_the_top_on_the_structures_mesh": -1.53, "parting_C1–H2_Å": 1.11, "bonded": "no bond to the slab"}, "top": {"eV_against_the_top_on_the_structures_mesh": 0.0, "parting_C1–H2_Å": 1.62, "bonded": "C to 1 Si; H to 2 Si"}, "after": {"eV_against_the_top_on_the_structures_mesh": -1.0, "parting_C1–H2_Å": 2.88, "bonded": "C to 1 Si; H to 2 Si"}}, "at_the_top": {"bonds_to_the_slab_Å": {"C1–Si(s)": [2.19], "H2–Si(s)": [1.75, 1.88]}, "own_bonds_Å": {"C1–C4": 1.53, "C4–C7": 1.53, "C7–C10": 1.53, "C10–C13": 1.53, "C1–C16": 1.54, "C13–C16": 1.53}, "bader_charge_e": -0.45, "bader_charges_e": {"C1": -0.38, "C4": 0.03, "C7": 0.04, "C10": 0.05, "C13": 0.04, "C16": 0.04}, "work_function_eV": {"clean": 5.07, "with_it": 4.46}, "largest_move_of_a_slab_atom_Å": 0.13, "wavenumbers_cm-1": "1092i 40 53 77 110 165 169 267 308 378 425 450 595 712 754 775 820 839 855 896 966 1006 1018 1041 1072 1082 1108 1131 1156 1226 1234 1252 1258 1302 1319 1328 1331 1339 1404 1416 1431 1435 1445 2807 2879 2887 2900 2911 2916 2934 2940 2964 2967 2971", "structure_Å": "C1 0.00 0.00 1.69; H2 0.57 -1.27 0.86; H3 -0.15 1.07 1.41; C4 -1.23 -0.53 2.43; H5 -2.10 -0.60 1.76; H6 -1.49 0.23 3.20; C7 -0.98 -1.87 3.13; H8 -0.81 -2.66 2.38; H9 -1.88 -2.16 3.69; C10 0.23 -1.78 4.07; H11 0.01 -1.04 4.87; H12 0.40 -2.75 4.57; C13 1.49 -1.35 3.31; H14 1.79 -2.16 2.62; H15 2.34 -1.22 4.00; C16 1.28 -0.05 2.54; H17 1.20 0.79 3.26; H18 2.16 0.17 1.91; Si(s) -0.32 -0.27 -0.46; Si(s) 0.79 -2.75 -0.03"}}, "notes": ["In RPBE the reactant lies above the free molecule at this structure, so that method's rates here mean little.", "No barrier was sought between the gas and its adsorbed state."], "run_times": ["a search for a fragment's poses with the learned potential PET-MAD (78 atoms): 372 s on 16 vCPUs (AMD EPYC).", "a search for a step's saddles with the learned potential PET-MAD (78 atoms): 1,316 s on 16 vCPUs (Intel Xeon).", "rev-vdW-DF2 search for a saddle and its ends in our DFT code, with the learned potential PET-MAD choosing the steps, 2 runs (78 atoms): 270 to 822 s each on 16 vCPUs (AMD EPYC, Intel Xeon).", "rev-vdW-DF2 relaxation of a slab in our DFT code (60 atoms): 35 s on 16 vCPUs (Intel Xeon).", "rev-vdW-DF2 single point on a slab in our DFT code, with a search for lower electronic states, 3 runs (60 to 78 atoms): 21 to 159 s each on 16 vCPUs (AMD EPYC, Intel Xeon).", "r²SCAN+rVV10 single point on a slab in our DFT code, with a search for lower electronic states, 2 runs (60 to 78 atoms): 66 to 94 s each on 16 vCPUs (AMD EPYC, Intel Xeon).", "optB88-vdW single point on a slab in our DFT code, with a search for lower electronic states, 2 runs (60 to 78 atoms): 38 to 40 s each on 16 vCPUs (Intel Xeon).", "RPBE single point on a slab in our DFT code, with a search for lower electronic states, 2 runs (60 to 78 atoms): 33 to 35 s each on 16 vCPUs (Intel Xeon).", "searches for saddles and their ends with a learned potential, and not DFT (78 atoms): 19 s on one shared H100.", "rev-vdW-DF2 force constants of an adsorbate by finite differences in our DFT code, 3 runs (78 atoms): 279 to 405 s each on 16 vCPUs (AMD EPYC, Intel Xeon)."]}